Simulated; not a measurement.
{"formula": "C9H10N3O9Sm", "space_group": "P-1", "property": "band gap", "method": {"name": "HSE06, without phonons or spin–orbit coupling", "program": "our DFT code", "known_error": "In our tests on crystals other than halides to which it gave 4 to 6 eV, HSE06 missed 14 measured band gaps by 0.4 eV on average, nearly always too narrow, and 28 edges of absorption by as much, either way."}, "notes": ["Real 4f levels can lie within the gap, and absorb light below it.", "Coordinates of k are in the reciprocal axes of the conventional cell.", "The remaining notes are on the crystal's structure and ground state.", "Sm is calculated as trivalent, with its 4f electrons held in the core, so their moment and levels are left out. Its PAW file is pslibrary's, regenerated with an added f projector that was set by agreement with VASP.", "Sm's empty 4f level may really lie below the conduction band, and narrow the gap."], "values": {"band_gap_eV": 4.28, "gap_type": "indirect", "valence_top_at": "zone-boundary point k = (0.5, 0, 0.5)", "conduction_bottom_at": "zone-boundary point k = (0, 0.5, 0.5)", "least_direct_gap_eV": 4.31, "least_direct_gap_at": "zone-boundary point k = (0, 0.5, 0.5)"}, "structure": {"cell": {"a": 8.037, "b": 9.091, "c": 10.042, "alpha": 66.13, "beta": 73.1, "gamma": 81.78}, "sites": [["Sm", "2i", 0.1172, 0.4494, 0.1985], ["C", "2i", 0.0261, 0.5894, 0.4567], ["C", "2i", 0.0708, 0.7858, 0.8746], ["C", "2i", 0.185, 0.9197, 0.836], ["C", "2i", 0.2237, 0.9495, 0.9518], ["C", "2i", 0.2548, 1.01, 0.6848], ["C", "2i", 0.3329, 0.0701, 0.9201], ["C", "2i", 0.3704, 0.128, 0.6521], ["C", "2i", 0.4092, 0.1564, 0.7673], ["C", "2i", 0.4804, 0.4598, 0.9516], ["O", "2i", -0.0004, 0.7897, 0.7759], ["O", "2i", 0.0086, 0.3237, 0.4676], ["O", "2i", 0.0495, 0.6708, 0.0013], ["O", "2i", 0.0996, 0.6326, 0.3195], ["O", "2i", 0.1816, 0.9603, 0.3761], ["O", "2i", 0.1958, 0.4978, 0.7311], ["O", "2i", 0.3249, 0.431, 0.9728], ["O", "2i", 0.3401, 0.2389, 0.2814], ["O", "2i", 0.3923, 0.5701, 0.1417], ["N", "2i", 0.442, 0.6831, 0.4569], ["N", "2i", 0.4653, 0.2309, 0.5167], ["N", "2i", 0.4738, 0.7253, 0.3078], ["H", "2i", 0.09, 0.0301, 0.3344], ["H", "2i", 0.1279, 0.8566, 0.4378], ["H", "2i", 0.1637, 0.8761, 0.0682], ["H", "2i", 0.2243, 0.9867, 0.597], ["H", "2i", 0.254, 0.4598, 0.8127], ["H", "2i", 0.2779, 0.5609, 0.6376], ["H", "2i", 0.3037, 0.1271, 0.3226], ["H", "2i", 0.3585, 0.0954, 1.0087], ["H", "2i", 0.3987, 0.2449, 0.3527], ["H", "2i", 0.4152, 0.6688, 0.2639]], "relaxed_in": "r²SCAN+rVV10", "starting_structure": "a measured one from the Crystallography Open Database"}, "ground_state": {"method": "r²SCAN+rVV10", "program": "our DFT code", "energy_above_hull_meV_per_atom": 159, "band_gap_eV": 3.5, "magnetic_order_without_4f_moments": "none"}, "notes_on_the_results": {"notes": ["The remaining notes are on the crystal's structure and ground state.", "Its volume ends 6% smaller than in the measured structure from which it began. The calculation leaves out thermal and zero-point expansion."]}, "run_times": {"this_property": ["Our DFT code, HSE06 single point with band energies (64 atoms, 12 k-points, bands at 6 k-points): 5.0 min on 32 vCPUs (AMD EPYC)."]}}